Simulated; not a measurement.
{"material": "ZrO2 with Ba on 3.12% of the cation sites and compensating vacancies on 1.56% of the O sites, as a (111) film at -3% biaxial strain", "series": ["Fluorite oxides with 1 Ba on cation sites and 1 anion vacancy, in a cell of 32 formula units, as a (111) film at -3% strain: the host changes", "ZrO2 with 1 X on cation sites and 1 anion vacancy, in a cell of 32 formula units, as a (111) film at -3% strain: the element X changes", "ZrO2 with 1 Ba on cation sites and 1 anion vacancy, in a cell of 32 formula units, as a (111) film: the strain changes"], "method": "Plane-wave PAW DFT in our DFT code, with static nuclei, in a neutral periodic cell of 32 formula units, Zr31BaO63. Structures were searched with the learned potential PET-MAD, which also proposed the steps, and relaxed on r²SCAN+rVV10's forces at the k-point (¼, ¼, ¼). Values in r²SCAN, PBEsol and LDA are each relaxed again in that functional, on its own lattice, and HSE06's are single points on the r²SCAN+rVV10 structures. Energies, gaps and charges are taken on four k-points that include Γ, after a search for lower electronic states, which also tries spin in the main method, and in the others if the gap is narrow. A gap is between the last filled and the first empty level there, a defect's included. The smooth cutoff is centred at 570 eV, or 510 eV in HSE06. The film is a bulk cell with no surfaces, whose plane is held at this strain from the same composition's stress-free polar phase (positive is tensile). It can stretch and shear out of that plane. The polar phase's long axis is a, its polar and spacer layers alternate along b, and its polar axis is c. Space groups are those of the pure oxides. The starting state was tested for a plateau by relaxing its atoms further, towards 0.001 eV/Å, and then its cell if they moved, and any fall of over 0.5 meV per formula unit was kept. The reversed states and any minimum on a route weren't tested so. The cations are in one fixed quasi-random arrangement. Coordinations are Hoppe's effective ones, with their weighted bond lengths. The dopants' and vacancies' sites aren't searched again in the reversed state, so it can differ in energy. Uniform reversal is a climbing elastic band on which the rows of anions along c are held in step, as is the ions' net shift along a and b. The atoms are otherwise free. A barrier is its top over the starting state. That top wasn't tested for a second unstable direction, so a lower way may lie beside it. The polarisation is half the charge that a reversal moves along c, by Berry phases. Those phases, and the images' and the reversed state's energies, are at (¼, ¼, ¼). The steepest slope is the field along c at which the band's own path would run downhill throughout. Nothing is relaxed in a field, so it only estimates the intrinsic coercive field. Real films switch by nuclei and moving walls, at lower fields. The free path holds no atoms, and its barrier depends on the cell's size. It was searched with PET-MAD, on which its way between the saddles rests. The other methods have only the saddle that is highest in the main one.", "known_errors": ["The checks against measurements give mean differences, for r²SCAN+rVV10 unless another method is named. Our marks were set beforehand. A value's is in brackets, and changes between compositions or stresses have to be within 50% of their size, with 80% going the right way.", "The polarisation by the tetragonal route, against spontaneous ones inferred from Y-doped HfO2 films: 12% off on 3 values (mark 20%). This met our marks.", "That polarisation, against √3 times the remanent one of (111) HfO2 films with Ce, Y or Zr: 2.1 times as large on 5 values (mark 20%); the changes are 46% off; 2 of 2 go the right way. This missed our marks. A remanent value counts only the part of a film that is polar and switches.", "The steepest slope of a uniform reversal's energy against its polarisation, on the route where it's least, against the coercive fields along c of (111) HfO2 films with Ce, Y or Zr: 7.7 times as large on 5 values (mark 50%). This missed our marks. Films switch by nuclei and moving walls.", "Barriers have no measured values. Other dopants weren't checked, nor the effects of vacancies or strain.", "VASP's r²SCAN+rVV10 differs by 4% on 22 barriers (of 74 meV per formula unit on average).", "In undoped crystals, on 24 barriers (of 106 meV per formula unit on average), the differences from the RPA are 5% for r²SCAN+rVV10, 7% for r²SCAN, 5% for PBEsol, 9% for LDA and 12% for HSE06.", "The free path is searched twice, the second time harder, and the lower sound one is kept. ", "Our DFT code warns that the Berry phases' mesh is coarse, but 2×2×4 k-points changed 15 polarisations by 0.3% at most.", "Another quasi-random arrangement of the dopants changed 48 uniform barriers by 11% on average, and 37 meV per formula unit at most."], "starting_state": {"r²SCAN+rVV10": {"a_b_c_A": [5.223, 5.009, 5.052], "angles_deg": [87.8, 88.0, 87.9], "volume_per_cation_site_A3": 32.98, "by_element": {"Ba": {"coordination": 6.8, "bond_A": 2.576, "bader_charge_e": 1.52}, "Zr": {"coordination": 6.6, "bond_A": 2.123, "bader_charge_e": 2.68}, "O": {"coordination": 3.3, "bond_A": 2.123, "bader_charge_e": -1.34}}, "mean_anion_shifts_from_fluorite_A": {"tetragonal_along_a": 0.353, "polar_along_c": 0.319, "antipolar_along_c": 0.316}, "mean_stress_in_the_plane_GPa": -12.5}, "gap_eV": {"r²SCAN+rVV10": 4.16, "HSE06": 5.24}}, "uniform_reversal": {"by the tetragonal structure": {"motion": "The threefold oxygens go back through their fluorite sites, and the same layers end polar.", "no_band_to_a_reversed_state": "In r²SCAN+rVV10 the reversed state relaxed to a structure nearer to the tetragonal phase. It ended 0.36 Å rms from the pure tetragonal phase, with 3 atoms over 0.7 Å from its sites, and 23% of the way to the monoclinic phase.", "HSE06_along_the_band": {"about": "The r²SCAN+rVV10 top is image 3, where the start is 0. HSE06 was run on each inner image whose r²SCAN+rVV10 energy over the start is positive and exceeds 80% of HSE06's at that top, and its highest counts as its top. Its own path wasn't relaxed.", "energy_by_image_meV_per_formula_unit": {"2": 8.4, "3": 10.2}}, "r²SCAN+rVV10": {"tetragonal_minimum": "a distorted one, in which only 4% of the Hf and Zr that could have eight bonds keep them", "anions'_mean_travel_against_the_cations_A": 0.299, "effective_charge_of_an_anion_over_that_travel_e": -2.01, "images": {"charge_switched_uC_per_cm2": [0.0, 8.6, 16.9, 24.4, 40.8, 52.7, 57.7], "energy_meV_per_formula_unit": [0.0, 7.4, 17.6, 20.9, 7.3, -13.9, -23.6], "largest_force_left_eV_per_A": 0.03}}, "top": {"r²SCAN+rVV10": {"a_b_c_A": [5.253, 5.05, 5.087], "angles_deg": [87.0, 87.3, 87.1], "volume_per_cation_site_A3": 33.61, "by_element": {"Ba": {"coordination": 6.9, "bond_A": 2.576, "bader_charge_e": 1.53}, "Zr": {"coordination": 6.4, "bond_A": 2.118, "bader_charge_e": 2.68}, "O": {"coordination": 3.2, "bond_A": 2.12, "bader_charge_e": -1.34}}, "mean_anion_shifts_from_fluorite_A": {"tetragonal_along_a": 0.327, "polar_along_c": 0.19, "antipolar_along_c": 0.171}, "mean_stress_in_the_plane_GPa": -10.0}, "gap_eV": {"r²SCAN+rVV10": 4.24, "HSE06": 5.33}}}, "with the layers changing roles": {"motion": "The spacer layers turn polar as the polar ones turn into spacers. Halfway is the Pbcn structure, or the tetragonal one where the antipolar shift vanishes.", "no_band_to_a_reversed_state": "In r²SCAN+rVV10 the reversed state relaxed to a structure nearer to the tetragonal phase. It ended 0.36 Å rms from the pure tetragonal phase, with 3 atoms over 0.7 Å from its sites, and 23% of the way to the monoclinic phase."}, "across the cation planes": {"motion": "The threefold oxygens go on through a plane of cations, by the Pbcm structure. That moves charge the opposite way to the other two routes.", "barrier_meV_per_formula_unit": {"r²SCAN+rVV10": 95.1, "r²SCAN": 106.7, "PBEsol": 99.1, "LDA": 95.7, "HSE06": 122.9}, "polarisation_uC_per_cm2": {"r²SCAN+rVV10": 59.3, "r²SCAN": 61.7, "PBEsol": 60.3, "LDA": 59.8}, "steepest_slope_as_a_field_there_and_back_MV_per_cm": {"r²SCAN+rVV10": [12.4, 14.4], "r²SCAN": [13.2, 15.3], "PBEsol": [13.3, 15.9], "LDA": [13.5, 16.6]}, "reversed_state's_energy_meV_per_formula_unit": {"r²SCAN+rVV10": -9.2, "r²SCAN": -8.6, "PBEsol": -8.6, "LDA": -9.6}, "r²SCAN+rVV10": {"polarisation_normal_to_the_film_uC_per_cm2": 35.7, "anions'_mean_travel_against_the_cations_A": 0.611, "effective_charge_of_an_anion_over_that_travel_e": -2.03, "images": {"charge_switched_uC_per_cm2": [0.0, 8.3, 19.0, 31.6, 45.7, 61.4, 76.4, 89.7, 101.2, 110.9, 118.6], "energy_meV_per_formula_unit": [0.0, 6.2, 27.5, 59.3, 85.9, 95.3, 83.1, 50.9, 17.4, -3.5, -9.2], "largest_force_left_eV_per_A": 0.04}}, "top": {"r²SCAN+rVV10": {"a_b_c_A": [5.225, 4.982, 5.017], "angles_deg": [88.5, 88.3, 88.2], "volume_per_cation_site_A3": 32.61, "by_element": {"Ba": {"coordination": 7.0, "bond_A": 2.602, "bader_charge_e": 1.51}, "Zr": {"coordination": 6.1, "bond_A": 2.114, "bader_charge_e": 2.67}, "O": {"coordination": 3.0, "bond_A": 2.106, "bader_charge_e": -1.33}}, "mean_anion_shifts_from_fluorite_A": {"tetragonal_along_a": 0.373, "polar_along_c": 0.628, "antipolar_along_c": 0.629}, "mean_stress_in_the_plane_GPa": -9.1}, "gap_eV": {"r²SCAN+rVV10": 3.98, "HSE06": 5.04}}}}, "lowest_free_path_found": {"search": "PET-MAD relaxed 2 paths, towards 1 reversed state. The one that was kept, by its r²SCAN+rVV10 top, began as the route across the cation planes, taken by single rows of oxygen. It has 5 high summits in PET-MAD, of which r²SCAN+rVV10 refined 1.", "barrier_meV_per_formula_unit": {"r²SCAN+rVV10": 17.6, "r²SCAN": 18.7, "PBEsol": 17.5, "LDA": 18.6, "HSE06": 21.3}, "PET-MAD": {"deepest_well_on_the_way_under_both_polar_states_meV_per_formula_unit": 13}, "r²SCAN+rVV10": {"barrier_eV_per_cell": 0.56, "barrier_over_the_lowest_uniform_one": 0.19, "rows_of_oxygen_at_the_top": {"under a fifth of the way": 7, "on their way": 1, "over four fifths of the way": 0}}, "top": {"r²SCAN+rVV10": {"a_b_c_A": [5.215, 5.015, 5.065], "angles_deg": [87.6, 87.9, 87.9], "volume_per_cation_site_A3": 33.05, "by_element": {"Ba": {"coordination": 6.9, "bond_A": 2.578, "bader_charge_e": 1.52}, "Zr": {"coordination": 6.5, "bond_A": 2.121, "bader_charge_e": 2.67}, "O": {"coordination": 3.3, "bond_A": 2.12, "bader_charge_e": -1.34}}, "mean_anion_shifts_from_fluorite_A": {"tetragonal_along_a": 0.354, "polar_along_c": 0.377, "antipolar_along_c": 0.379}, "mean_stress_in_the_plane_GPa": -11.1}, "gap_eV": {"r²SCAN+rVV10": 4.15, "HSE06": 5.22}}}, "changes": {"from": "ZrO2 with Ba on 3.12% of the cation sites and compensating vacancies on 1.56% of the O sites, as a (111) film at 0% biaxial strain", "the barrier to uniform reversal across the cation planes, in meV per formula unit": {"r²SCAN+rVV10": -31.2, "r²SCAN": -30.2, "PBEsol": -30.6, "LDA": -33.1, "HSE06": -32.3, "methods_agree_on_the_sign": "yes"}, "the barrier on the lowest free path found, in meV per formula unit": {"r²SCAN+rVV10": -28.4, "r²SCAN": -27.7, "PBEsol": -25.8, "LDA": -28.4, "HSE06": -28.6, "methods_agree_on_the_sign": "yes"}, "the polarisation that reverses across the cation planes, in μC/cm²": {"r²SCAN+rVV10": -4.1, "r²SCAN": -3.1, "PBEsol": -3.2, "LDA": -3.4, "methods_agree_on_the_sign": "yes"}}, "r²SCAN+rVV10_structure_at_the_top_across_the_cation_planes": {"cell_A": [[10.448, 0.141, 0.118], [0.183, 9.962, 0.118], [0.183, 0.141, 10.031]], "fractional_positions": {"Ba": "0.9941 0.9589 0.9834", "Zr": "0.0193 0.0069 0.4799; 0.9864 0.2441 0.2238; 0.9889 0.2414 0.7247; 0.0153 0.5146 0.9791; 0.0184 0.5078 0.4754; 0.9895 0.7405 0.2432; 0.9858 0.7377 0.7105; 0.2360 0.0190 0.2395; 0.2342 0.0121 0.7371; 0.2592 0.2349 0.9796; 0.2669 0.2398 0.4801; 0.2364 0.5147 0.2348; 0.2355 0.5149 0.7407; 0.2722 0.7436 0.9804; 0.2708 0.7406 0.4857; 0.5153 0.0152 0.9776; 0.5187 0.0120 0.4778; 0.4848 0.2454 0.2256; 0.4849 0.2433 0.7210; 0.5127 0.5065 0.9764; 0.5154 0.5105 0.4725; 0.4842 0.7478 0.2203; 0.4845 0.7448 0.7185; 0.7366 0.0201 0.2368; 0.7368 0.0210 0.7365; 0.7652 0.2396 0.9798; 0.7697 0.2445 0.4780; 0.7367 0.5168 0.2336; 0.7357 0.5094 0.7372; 0.7477 0.7367 0.9715; 0.7605 0.7339 0.4808", "O": "0.1295 0.1475 0.1085; 0.1256 0.1585 0.3566; 0.1272 0.1478 0.6025; 0.1289 0.1622 0.8496; 0.0533 0.4370 0.2364; 0.1997 0.4280 0.4660; 0.0531 0.4307 0.7507; 0.2002 0.4335 0.9760; 0.1206 0.6675 0.1013; 0.1316 0.6551 0.3579; 0.1306 0.6385 0.6013; 0.1193 0.6696 0.8543; 0.0584 0.9248 0.2681; 0.2054 0.9298 0.4806; 0.0570 0.9222 0.7211; 0.2252 0.9313 0.9546; 0.3763 0.1003 0.1062; 0.3789 0.1048 0.3554; 0.3774 0.0978 0.6063; 0.3803 0.1119 0.8530; 0.3031 0.3270 0.2320; 0.4495 0.3255 0.4832; 0.3035 0.3303 0.7130; 0.4438 0.3259 0.9927; 0.3752 0.5981 0.1066; 0.3788 0.6105 0.3537; 0.3781 0.5937 0.6063; 0.3768 0.6093 0.8551; 0.3032 0.8297 0.2193; 0.4537 0.8234 0.4926; 0.3037 0.8216 0.7136; 0.4605 0.8239 0.9981; 0.6227 0.1488 0.1038; 0.6257 0.1590 0.3559; 0.6273 0.1479 0.6019; 0.6230 0.1589 0.8538; 0.5564 0.4298 0.2404; 0.6988 0.4341 0.4716; 0.5542 0.4271 0.7480; 0.7013 0.4328 0.9695; 0.6239 0.6447 0.1026; 0.6278 0.6606 0.3508; 0.6274 0.6447 0.6059; 0.6203 0.6560 0.8531; 0.5584 0.9281 0.2448; 0.7030 0.9254 0.4714; 0.5573 0.9264 0.7413; 0.7076 0.9346 0.9723; 0.8649 0.1187 0.1131; 0.8796 0.1053 0.3560; 0.8771 0.0981 0.6034; 0.8694 0.1216 0.8482; 0.8055 0.3323 0.2441; 0.9521 0.3256 0.4836; 0.8042 0.3284 0.7062; 0.9435 0.3340 0.9961; 0.8761 0.6170 0.1014; 0.8755 0.6069 0.3551; 0.8740 0.5967 0.6053; 0.8765 0.6118 0.8556; 0.8213 0.8409 0.1977; 0.9451 0.8177 0.4922; 0.8114 0.8322 0.7553"}}, "run_times": ["tighter r²SCAN+rVV10 relaxations of the phases in our DFT code, 5 runs (95 atoms): 47 to 118 s each on 8 vCPUs (AMD EPYC, Intel Xeon).", "one route's r²SCAN+rVV10 relaxations and elastic bands in our DFT code, with starts and steps from PET-MAD, 3 runs (95 atoms): 370 to 755 s each on 8 vCPUs (Intel Xeon).", "a search for paths with PET-MAD, and its r²SCAN+rVV10 saddles in our DFT code, 2 runs (95 atoms): 586 to 624 s each on 16 vCPUs (AMD EPYC).", "r²SCAN+rVV10 single points in our DFT code, with a search for lower electronic states and Bader charges (95 atoms): 1,134 s on 8 vCPUs (AMD EPYC).", "the phases, bands and saddle relaxed again in r²SCAN, in our DFT code, with steps from PET-MAD (95 atoms): 1,003 s on 8 vCPUs (Intel Xeon).", "tighter r²SCAN relaxations of the phases in our DFT code (95 atoms): 241 s on 8 vCPUs (Intel Xeon).", "r²SCAN single points in our DFT code, with a search for lower electronic states (95 atoms): 880 s on 8 vCPUs (Intel Xeon).", "the phases, bands and saddle relaxed again in PBEsol, in our DFT code, with steps from PET-MAD (95 atoms): 573 s on 8 vCPUs (Intel Xeon).", "tighter PBEsol relaxations of the phases in our DFT code (95 atoms): 432 s on 8 vCPUs (Intel Xeon).", "PBEsol single points in our DFT code, with a search for lower electronic states (95 atoms): 173 s on 8 vCPUs (Intel Xeon).", "the phases, bands and saddle relaxed again in LDA, in our DFT code, with steps from PET-MAD (95 atoms): 1,362 s on 8 vCPUs (Intel Xeon).", "tighter LDA relaxations of the phases in our DFT code (95 atoms): 187 s on 8 vCPUs (Intel Xeon).", "LDA single points in our DFT code, with a search for lower electronic states (95 atoms): 137 s on 8 vCPUs (Intel Xeon).", "HSE06 single points in our DFT code, with a search for lower electronic states (95 atoms): 1,413 s on 16 vCPUs (AMD EPYC).", "r²SCAN+rVV10 single points in our DFT code, with a search for lower electronic states and Berry phases (95 atoms): 584 s on 8 vCPUs (AMD EPYC).", "r²SCAN single points in our DFT code, with a search for lower electronic states and Berry phases (95 atoms): 703 s on 8 vCPUs (Intel Xeon).", "PBEsol single points in our DFT code, with a search for lower electronic states and Berry phases (95 atoms): 133 s on 8 vCPUs (AMD EPYC).", "LDA single points in our DFT code, with a search for lower electronic states and Berry phases (95 atoms): 199 s on 8 vCPUs (Intel Xeon).", "HSE06 single points in our DFT code, with a search for lower electronic states (95 atoms): 18 s on one H100."]}